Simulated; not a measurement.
{"formula": "YFeRhSi2", "space_group": "I-4m2", "property": "magnetic ground state among collinear orders", "method": {"name": "r²SCAN", "program": "dft", "known_error": "On metals of V to Ni other than oxides and halides in our tests, it told rightly whether a magnet has a net moment or is an antiferromagnet in 82 of 96, made strong magnets' net moments 14% too large on average, and gave moments to 13 of 22 that have no magnetic order. Its competing phases and elements may have used any of our builds. Put on one zero, their energies agreed within 0.13 meV per atom in nine of ten, but about one magnetic run in fifty ended in another state."}, "notes": ["The moments are spins alone, and a site's is that within a sphere whose radius is about 0.4 of its atom's shortest bond.", "r²SCAN puts the magnetic metals Cr, Fe and Co too low in energy beside many of their compounds, so one that has been made can seem unstable, most of all where that element is among its competing phases.", "Plain r²SCAN's moments in the antiferromagnetic metals that we tested were about right where the measured ones are large, but 1 to 2 μB too high where those are about 2 μB or less. Plain r²SCAN also gives moments, small or large, to many metals that have no magnetic order."], "values": {"magnetic_order": "antiferromagnetic", "kind_of_order_is_decided_in_this_method": true, "net_moment_μB_per_formula_unit": 0.0, "site_moments_μB": {"Y": [0.04, -0.04], "Fe": [1.58, -1.58], "Si": [0.04, -0.04, 0.0]}}, "structure": {"cell": {"a": 4.016, "c": 9.769}, "sites": [["Y", "2a", 0, 0, 0], ["Fe", "2c", 0, 0.5, 0.25], ["Rh", "2d", 0, 0.5, 0.75], ["Si", "4e", 0, 0, 0.373]], "relaxed_in": "r²SCAN", "starting_structure": "a calculated one, made by putting other elements into a structure from the Materials Project or the Crystallography Open Database and relaxing it with the learned potential PET-OMat"}, "ground_state": {"method": "r²SCAN", "program": "dft", "energy_above_hull_meV_per_atom": 29}, "notes_on_the_results": {"notes": ["Spins are opposed in half of the Fe–Fe pairs at 4.02 Å and in half at 5.65 Å. The spins form alternating (101) layers, 3.7 Å apart.", "This is the lowest state found from seven collinear starts. With the two compared states relaxed and with the full k-points, this state lies 42 meV per Fe below the state without moments."]}}